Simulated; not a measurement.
{"material": "amorphous Sr₄₀Al₃₀Si₃₀ oxide", "nominal_atomic_percent": {"Al": 12.24, "O": 59.18, "Si": 12.24, "Sr": 16.33}, "how_its_cells_were_made": "The learned potential PET-MAD-S 1.6 cooled 6 melts of about 98 atoms (starting temperature 3500 to 4200 K) at 78 to 93 K/ps, with its pressure corrected to DFT's, to 45% of their starting temperature, and then to 300 K in a few ps. VASP, in r²SCAN+rVV10 without spin, then relaxed each glass's atoms and volume at 0 K. Springs kept the hot anions from pairing. So fast a quench leaves more disorder than a real glass has, and the composition may really crystallise or unmix.", "cell": "Number 1 of 6. One cell's values scatter about the glass's.", "atoms_in_the_cell": {"Al": 12, "O": 58, "Si": 12, "Sr": 16}, "structure": {"method": "A learned potential's quench, last relaxed in r²SCAN+rVV10 by our DFT code.", "cubic_cell_side_angstrom": 11.158, "positions_angstrom": {"Al": [[0.12, 0.64, 6.93], [0.18, 8.65, 6.5], [5.5, 2.14, 10.6], [8.47, 6.06, 8.28], [10.24, 2.29, 0.61], [0.44, 10.3, 4.36], [4.01, 6.02, 9.95], [10.82, 1.39, 3.32], [10.15, 7.5, 3.9], [9.16, 2.62, 5.81], [9.98, 8.61, 9.54], [1.79, 7.45, 4.36]], "O": [[2.56, 5.04, 9.86], [10.0, 5.36, 8.73], [5.8, 3.12, 0.84], [1.18, 0.8, 4.07], [7.39, 9.7, 7.4], [6.28, 6.05, 4.85], [3.81, 10.35, 9.92], [8.28, 4.14, 5.12], [9.77, 0.93, 6.19], [1.05, 7.2, 1.08], [4.11, 9.07, 7.62], [10.25, 5.36, 1.25], [1.51, 1.73, 6.79], [2.34, 4.24, 6.37], [3.32, 6.95, 3.72], [10.22, 3.22, 10.25], [5.25, 3.37, 9.36], [8.19, 7.62, 8.98], [9.19, 3.04, 7.69], [1.69, 0.74, 9.94], [10.94, 3.47, 5.63], [5.65, 9.26, 1.9], [8.65, 2.42, 1.23], [7.34, 4.88, 8.96], [10.67, 0.56, 8.56], [6.43, 9.16, 4.39], [6.42, 5.02, 2.25], [4.28, 10.66, 3.78], [9.95, 7.47, 10.85], [3.85, 1.6, 10.94], [8.6, 9.87, 9.76], [2.55, 10.8, 1.09], [3.66, 7.75, 9.98], [5.04, 2.57, 4.67], [9.41, 2.16, 4.01], [1.45, 9.07, 3.6], [9.85, 7.9, 2.2], [0.23, 2.5, 1.97], [5.81, 3.87, 6.86], [10.7, 8.14, 8.0], [0.79, 10.31, 6.23], [4.95, 5.81, 8.44], [8.05, 6.37, 6.66], [10.28, 10.84, 3.19], [7.26, 1.79, 5.98], [4.76, 1.44, 7.09], [6.79, 0.22, 3.0], [10.28, 8.85, 5.04], [10.5, 0.61, 0.09], [4.72, 5.65, 0.37], [6.75, 1.06, 10.24], [0.21, 9.66, 10.1], [0.61, 3.65, 8.14], [3.77, 4.04, 2.28], [0.38, 6.45, 3.94], [8.74, 6.47, 4.15], [1.54, 7.63, 6.11], [5.98, 8.92, 9.53]], "Si": [[5.71, 2.33, 6.14], [0.17, 0.1, 9.93], [5.11, 4.48, 1.46], [7.46, 9.07, 8.88], [1.07, 3.3, 6.54], [4.36, 9.0, 9.2], [10.6, 6.92, 1.05], [5.88, 4.48, 8.37], [5.73, 10.15, 3.27], [3.0, 0.22, 10.82], [7.79, 5.67, 5.24], [10.22, 3.74, 8.7]], "Sr": [[1.75, 4.85, 0.97], [6.84, 7.31, 2.75], [3.25, 1.47, 2.81], [7.87, 11.12, 0.78], [4.13, 4.88, 4.71], [0.32, 9.71, 1.41], [7.13, 2.63, 3.22], [10.25, 4.43, 3.51], [8.08, 4.48, 0.18], [3.37, 10.88, 6.1], [3.01, 2.76, 8.66], [1.26, 6.2, 8.12], [5.88, 7.93, 6.4], [8.3, 10.69, 4.94], [8.06, 0.89, 8.26], [3.37, 8.43, 1.76]]}}, "density": {"method": "The volume that VASP's r²SCAN+rVV10 gave after the learned potential's quench.", "known_error": "It was 4% from the measured density (root mean square) in 45 oxide glasses and dense films.", "g_per_cm3": 3.58}, "thermal_conductivity": {"method": "Calculated by the harmonic theory of Allen and Feldman, in r²SCAN+rVV10 without spin, by our plane-wave PAW DFT code. That relaxed the cell's atoms again at its volume, to 0.003 eV/Å, and found its force constants by perturbation theory, at 500 eV and Γ. They were interpolated to 4×4×4 wavevectors, with the long-ranged forces of the Born charges. A mode's diffusivity sums its couplings to the others by the heat flux, and we gave that sum's delta function a Gaussian's standard deviation of 1.3 meV, which is four spacings of the lower half of the modes. The modes have Bose–Einstein statistics, and the structure is frozen at every temperature. Anharmonicity, the long free paths of sound waves, any electrons' heat and a film's interfaces are left out.", "known_error": "It usually reads low, and it failed its check on films. For about 55 bulk oxide glasses at room temperature, it gave a median 0.8 of the measured value, and 0.65 to 1.1 for eight in ten. About a quarter of those were measured as diffusivities, which we multiplied by our own heat capacities. For 19 oxide and nitride films the median was 0.8 too, but that range was 0.5 to 1.6, and it predicted the changes between one laboratory's films no better than assuming none. In–Zn and In–Ga–Zn oxides read 0.45 to 0.75, and no oxide of Hf or Zr could be checked. Other temperatures are nearly unchecked, and the cold values can be much lower still, as Si₃N₄'s was at 100 K.", "at_300_k_w_per_m_k": 0.694, "along_x_y_and_z_at_300_k_w_per_m_k": [0.612, 0.731, 0.74], "by_temperature_w_per_m_k": {"100 K": 0.392, "150 K": 0.514, "200 K": 0.595, "250 K": 0.653, "300 K": 0.694, "400 K": 0.749, "500 K": 0.781, "600 K": 0.802}}, "dielectric_response": {"method": "Perturbation theory in r²SCAN+rVV10 by our DFT code, on a shifted 2×2×2 mesh, with the ions' part from the harmonic modes at Γ. One soft mode can dominate that part in a cell.", "known_error": "These weren't themselves checked against measurements. In 356 oxide cells both constants were a median 2% above those of a method in VASP, whose static constant erred by about 25% against measured oxides. That one was 1.6 to 1.8 times too high for five of nine films with much La or Zr, and only 0.4 to 0.6 of the four highest measured constants, those of Nb₂O₅, SrTa₂O₆, LaLuO₃ and a bismuth borate.", "electronic_dielectric_constant": 2.73, "static_dielectric_constant": 10.5, "mean_born_charges_e": {"Al": 2.61, "O": -1.83, "Si": 3.01, "Sr": 2.42}}, "run_times": ["r²SCAN+rVV10 relaxation, perturbation theory with a field and Allen–Feldman sums in our DFT code (98 atoms): 435 s on 16 vCPUs (AMD EPYC)."]}